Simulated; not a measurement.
{"formula": "Cs2KHgCl5", "space_group": "Cmc2_1", "property": "relaxed structure and formation energy", "method": {"name": "r²SCAN+rVV10", "program": "dft"}, "notes": ["A learned potential took the relaxation's first steps, and DFT finished it. No distortion of lower symmetry was looked for, except any that an order of spins or orbitals brings, so the crystal may be unstable against one.", "The values with spin–orbit coupling rest on a further run, with no atom moved. All the others leave it out.", "The hull is built from a list of measured and predicted phases of these elements, in the same method. Most of those were relaxed by a learned potential and then loosely by DFT, which in a few left the potential's cell as it was.", "A label such as Cs1 counts that element's sites, in the structure's order.", "The formation energy is relative to bcc Cs, bcc K, solid Hg and Cl₂ molecules.", "Our list of phases has no other structure of this formula, so none was compared.", "The gap of a halide in r²SCAN+rVV10 is typically 25 to 35% too narrow, by our tests."], "structure": {"cell": {"a": 4.589, "b": 18.567, "c": 13.896}, "sites": [["Cs", "4a", 0, 0.105, 0], ["Cs", "4a", 0, 0.1534, 0.3804], ["K", "4a", 0, 0.2105, 0.6767], ["Hg", "4a", 0, 0.4791, 0.2526], ["Cl", "4a", 0, 0.042, 0.6638], ["Cl", "4a", 0, 0.2816, 0.0357], ["Cl", "4a", 0, 0.3414, 0.314], ["Cl", "4a", 0, 0.3832, 0.6922], ["Cl", "4a", 0, 0.4792, 0.9262]], "relaxed_in": "r²SCAN+rVV10", "before_relaxation": {"source": "a calculated one from the Alexandria database", "space_group": "Cmc2_1", "cell": {"a": 4.685, "b": 18.85, "c": 14.759}, "sites": [["Cs", "4a", 0, 0.1032, 0], ["Cs", "4a", 0, 0.1574, 0.3765], ["K", "4a", 0, 0.2054, 0.6645], ["Hg", "4a", 0, 0.482, 0.251], ["Cl", "4a", 0, 0.0374, 0.6653], ["Cl", "4a", 0, 0.2796, 0.028], ["Cl", "4a", 0, 0.3449, 0.3035], ["Cl", "4a", 0, 0.3819, 0.6921], ["Cl", "4a", 0, 0.4785, 0.9176]]}}, "values": {"formation_energy_eV_per_atom": -1.829, "energy_above_hull_meV_per_atom": 37, "cohesive_energy_eV_per_atom": 2.92, "band_gap_eV": 2.61, "gap_is_direct": false, "least_direct_gap_eV": 2.66, "density_g_per_cm3": 3.83, "volume_Å3_per_atom": 32.89, "magnetic_order": "none", "formation_energy_with_spin_orbit_eV_per_atom": -1.826, "band_gap_with_spin_orbit_eV": 2.58, "least_direct_gap_with_spin_orbit_eV": 2.65, "dimensions_of_bonding": 3, "is_polar": true, "nearest_neighbours_Å": {"Hg–Cl": 2.53, "K–Cl": 3.02, "Cs–Cl": 3.32}, "neighbours": {"Cs1": "8 Cl at 3.32 to 3.60 Å", "Cs2": "7 Cl at 3.37 to 3.61 Å", "K": "6 Cl at 3.02 to 3.22 Å [KCl₆ octahedron, angles 74 to 105°]", "Hg": "5 Cl (1 at 2.53, 2 at 2.63 and 2 at 2.69 Å) [HgCl₅ trigonal bipyramid]", "Cl1": "2 Hg at 2.63 Å (121° apart), 1 K at 3.13 Å and 1 Cs at 3.55 Å", "Cl2": "2 K at 3.02 Å and 3 Cs (1 at 3.32 and 2 at 3.37 Å)", "Cl3": "1 Hg at 2.69 Å, 2 K at 3.14 Å and 3 Cs (2 at 3.60 and 1 at 3.61 Å)", "Cl4": "1 Hg at 2.69 Å, 1 K at 3.22 Å and 4 Cs (2 at 3.53 and 2 at 3.55 Å)", "Cl5": "1 Hg at 2.53 Å and 4 Cs at 3.43 Å"}, "lowest_mixture_of_other_formulas": [{"formula": "Cs2HgCl4", "space_group": "I4/mmm", "share_of_atoms": 0.778, "formation_energy_eV_per_atom": -1.745, "structure_is_by_analogy": true}, {"formula": "KCl", "space_group": "Fm-3m", "share_of_atoms": 0.222, "formation_energy_eV_per_atom": -2.288, "structure_is_from": "the Materials Project"}], "energy_above_that_mixture_meV_per_atom": 37}, "notes_on_the_results": {"notes": ["Through its 5 Cl, Hg shares corners with 2 Hg (Hg–Cl–Hg 121°). That count leaves out Cs and K.", "No moments survive from a start with parallel spins.", "The band gap is indirect, from the zone-boundary point k = (0.5, 0.5, 0) to Γ. The least direct gap lies at Γ. Here k is in the reciprocal axes of the conventional cell."], "on_the_method": {"known_error": "On compounds with a large volume per atom in our tests, it missed measured formation enthalpies by 0.06 eV per atom and volumes by 1.7% on average. Its competing phases and elements may have used any of our builds. Put on one zero, their energies agreed within 0.13 meV per atom in nine of ten, but about one magnetic run in fifty ended in another state."}}, "run_times": {"relaxation_and_ground_state": ["The learned potential PET-MAD, first guess at the structure, which DFT may not use (18 atoms): 12 s on 4 vCPUs (AMD EPYC).", "r²SCAN+rVV10 single point, 2 runs (18 atoms): 20 s (12 k-points) and 66 s (20 k-points, spin-polarised) on 4 vCPUs (Intel Xeon).", "r²SCAN+rVV10 single point (18 atoms, 80 k-points): 19 s on 16 vCPUs (Intel Xeon).", "r²SCAN+rVV10 relaxation (18 atoms, 20 k-points, 6 steps): 22 s on 16 vCPUs (Intel Xeon).", "r²SCAN+rVV10 single point with band energies, 2 runs (18 atoms, 20 k-points): 18 s (bands at 21 k-points) and 23 s (bands at 54 k-points) on 16 vCPUs (Intel Xeon).", "r²SCAN+rVV10+SOC single point with band energies (18 atoms, 12 k-points, bands at 11 k-points): 35 s on 16 vCPUs (Intel Xeon).", "Together these used 38 vCPU-minutes."]}}